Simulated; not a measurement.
{"formula": "Ac2MnSnO6", "space_group": "C2/m", "property": "magnetic ground state among collinear orders", "method": {"name": "r²SCAN+U (U = 1.7 eV on Mn)", "program": "dft", "known_error": "On oxides and halides with a U in our tests, it told rightly whether a magnet has a net moment or is an antiferromagnet in 158 of 184, missed measured ordered moments by 0.3 μB on average, and gave an order to 10 of 11 that really have none."}, "notes": ["The moments are spins alone, and a site's is that within a sphere whose radius is about 0.4 of its atom's shortest bond.", "The values with spin–orbit coupling rest on a further run, with no atom moved and the spins started along c. All the others leave it out.", "In our tests on oxides of divalent Mn or Ni, the gap in r²SCAN with a U was mostly too narrow, by up to 1.8 eV."], "caution": "Some of these results are doubtful; see the notes after them.", "values": {"magnetic_order": "antiferromagnetic", "kind_of_order_is_decided_in_this_method": true, "net_moment_μB_per_formula_unit": 0.0, "site_moments_μB": {"Mn": [4.2, -4.2]}, "with_spin_orbit": {"sizes_of_spin_moments_μB": {"Mn": 4.2}}, "without_it_on_the_same_k_points": {"sizes_of_spin_moments_μB": {"Mn": 4.2}}, "list_of_orders": [{"order": "the ground state's order (spins opposed in all of the Mn–Mn pairs at 5.80 Å, half at 5.83 Å, half at 5.85 Å and all at 5.88 Å)", "energy_meV_per_magnetic_atom": -11.0}, {"order": "spins opposed in none of the Mn–Mn pairs at 5.80 Å, all at 5.83 Å, all at 5.85 Å and none at 5.88 Å", "energy_meV_per_magnetic_atom": -9.8}, {"order": "spins opposed in all of the Mn–Mn pairs at 5.80 Å, half at 5.83 Å, half at 5.85 Å and none at 5.88 Å", "energy_meV_per_magnetic_atom": -8.1}, {"order": "spins opposed in none of the Mn–Mn pairs at 5.80 Å, none at 5.83 Å, all at 5.85 Å and all at 5.88 Å", "energy_meV_per_magnetic_atom": -7.5}, {"order": "parallel spins", "energy_meV_per_magnetic_atom": 0}]}, "structure": {"cell": {"a": 10.119, "b": 5.797, "c": 5.882, "beta": 125.28}, "sites": [["Mn", "2a", 0, 0, 0], ["Ac", "4i", 0.2497, 0, 0.7391], ["Sn", "2d", 0, 0.5, 0.5], ["O", "4i", 0.2579, 0, 0.169], ["O", "8j", 0.0508, 0.2534, 0.3083]], "relaxed_in": "r²SCAN+U (U = 1.7 eV on Mn)", "starting_structure": "a calculated one from the Alexandria database"}, "ground_state": {"method": "r²SCAN+U", "program": "dft", "energy_above_hull_meV_per_atom": 0}, "notes_on_the_results": {"notes": ["By their coarse meshes of k-points, the list's energies can be several meV off.", "Spins are opposed in all of the Mn–Mn pairs at 5.80 Å and in half at 5.83 Å. The spins form alternating (1 1 −1) layers, 4.1 Å apart.", "This is the lowest state found from six collinear starts. The list's distances and energies, per Mn, are from rougher runs with fewer k-points, on the structure relaxed from parallel spins. With the full k-points, and relaxed only where that promised a gain, this state lies 10.9 meV per Mn below parallel spins. Relaxing this order promised next to no gain, so its structure is the one to which the parallel start relaxed. The list leaves out further states, from −6.7 up."]}}